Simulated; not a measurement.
{"formula": "La2HfO5", "space_group": "Pnma", "property": "lattice thermal conductivity", "of": {"temperature_K": 600}, "method": {"name": "the phonons' Boltzmann equation with three-phonon, four-phonon and isotope scattering, and wave-like tunnelling between branches, on forces from r²SCAN", "program": "The DFT code, phono3py 4.13 and FourPhonon 1.3, with our own scripts for the force constants", "known_error": "In our tests near 300 K, some in PBEsol, crystals that were too anharmonic for this method or had imaginary modes came out at 0.3 to 4 times the measured value."}, "notes": ["The crystal is taken as perfectly ordered, and any mixing of its elements on one kind of site, as in a solid solution, would usually lower the conductivity, and greatly if their masses differ widely.", "An element's sites are numbered in the order in which the structure lists them.", "Wavevectors q are in the reciprocal axes of the conventional cell.", "The values leave out spin–orbit coupling.", "The remaining notes are on the crystal's structure and ground state.", "The gap in r²SCAN is typically 20 to 30% too narrow, by our tests."], "caution": "Some of these results are doubtful; see the notes after them.", "structure": {"cell": {"a": 7.744, "b": 3.899, "c": 16.476}, "sites": [["La", "4c", 0.1156, 0.25, 0.083], ["La", "4c", 0.1339, 0.25, 0.7433], ["Hf", "4c", 0.1211, 0.25, 0.4291], ["O", "4c", 0.2834, 0.25, 0.3322], ["O", "4c", 0.3486, 0.25, 0.498], ["O", "4c", 0.3942, 0.25, 0.6733], ["O", "4c", 0.4097, 0.25, 0.9657], ["O", "4c", 0.4112, 0.25, 0.151]], "relaxed_in": "r²SCAN", "starting_structure": "a calculated one from the Alexandria database"}, "values": {"conductivity_W_per_m_K": null}, "ground_state": {"method": "r²SCAN", "program": "dft", "energy_above_hull_meV_per_atom": 27, "magnetic_order": "none"}, "notes_on_the_results": {"notes": ["The conductivity isn't settled, since at 600 K the calculated widths of its phonons are on average 15.0% of their frequencies, counting none as over 100%, and we trust this perturbation theory only up to 8%. The fitted force constants give no imaginary phonon.", "The solution itself came to 1.29 W/(m K), as a mean over directions. That and the figures below may be far off, and count as no values. In our tests, crystals that were too anharmonic mostly came out at 0.4 to 0.9 times their measured conductivities, but CuI at 4 times. The force constants were fitted to the forces in 46 randomly displaced supercells, with Born charges found by perturbation theory with r²SCAN.", "By direction, the solution came to 1.11 W/(m K) along a, 1.64 along b and 1.11 along c.", "The heat capacity is 2.53 MJ/(m³ K). In displacements as large as classical thermal motion's, the cubic forces are 21% of the harmonic ones. The strongest bonds set that figure, which says little of a loosely held atom. Over all the modes, most of which carry little heat, the phonons' widths are on average 15.0% of their frequencies. Four-phonon collisions make 19% of the scattering of those that carry the heat.", "Half of the heat is carried by phonons below 48 cm⁻¹, and nine tenths below 490, in a spectrum that reaches 751. Half is carried by free paths of over 4.4 nm, in modes that hold 0.44% of the heat capacity. Half is carried by phonons that are faster than 2.7 km/s, and half by those that live longer than 1.4 ps. These medians follow whichever modes still carry the heat, so more scattering can raise them.", "By frequency, in steps of 100 cm⁻¹ from zero, the shares of the heat are 66, 14, 3, 4, 3 and 5%, with 5% above 600. By branch, counted from the lowest at each wavevector, the first 6 carry 25, 18, 6, 3, 2 and 1%, and the other 90 together 46%.", "These are the 8 modes with the largest shares of the heat on this mesh of 165 wavevectors, each with its number of equivalent wavevectors, its frequency, speed and lifetime, and their joint share: branch 1 at q = (1/5, 0, 0), ×2, 24 cm⁻¹, 2.7 km/s, 34 ps, 8.7%; branch 1 at q = (0, 1/11, 0), ×2, 22 cm⁻¹, 2.7 km/s, 35 ps, 7.9%; branch 2 at q = (0, 1/11, 1/3), ×4, 29 cm⁻¹, 2.7 km/s, 15 ps, 5.6%; branch 2 at q = (0, 0, 1/3), ×2, 22 cm⁻¹, 3.2 km/s, 16 ps, 4.3%; branch 2 at q = (0, 1/11, 0), ×2, 25 cm⁻¹, 3.3 km/s, 11 ps, 3.8%; branch 1 at q = (0, 1/11, 1/3), ×4, 29 cm⁻¹, 2.6 km/s, 11 ps, 3.7%; branch 2 at q = (1/5, 0, 1/3), ×4, 32 cm⁻¹, 2.8 km/s, 7.5 ps, 3.1%; branch 1 at q = (0, 0, 1/3), ×2, 19 cm⁻¹, 2.9 km/s, 12 ps, 2.7%. The modes nearest Γ also stand for the longer waves that the mesh misses, so their shares, and those of the lowest frequencies, depend on the mesh. The four-phonon rates are sampled at random, so the lifetime and share of a mode that is scattered mostly that way can be far off.", "It would be 21% higher without four-phonon scattering, the same with one isotope of each element, and the same by relaxation times. Tunnelling between modes gives 52% of it, or 0.67 W/(m K), which is left out of the shares of the heat above. Our own correction for the longest sound waves, which phono3py's mesh samples poorly, gives 9% of the conductivity. In grains of 100 nm, whose walls scatter every phonon, it is 1.17 W/(m K), or 91% as much. That includes 0.67 W/(m K) of tunnelling, which was calculated again with the walls' scattering added to the modes' widths. Of the heat in those grains, tunnelling aside, half is carried below 77 cm⁻¹ and nine tenths below 530, and the lowest three branches carry 37%. With tunnelling, the conductivity within such a grain is 1.00 W/(m K) along a, 1.48 along b and 1.03 along c. Tunnelling isn't calculated again for the mean values without four-phonon scattering and with one isotope of each element, but is held at 0.67 W/(m K).", "By the fitted force constants, the lowest optical mode at Γ is 55 cm⁻¹, moving the atoms mostly along a, with 70% of its kinetic energy on La (62% on La2), 20% on Hf and 10% on O; and the lowest mode of the waves that double the cell, at q = (0, 0, 1/2), is 29 cm⁻¹, moving the atoms mostly along a, with 53% of its kinetic energy on La (26% on La1 and 26% on La2), 33% on Hf and 14% on O. Under 40 cm⁻¹ the fit can be off by tens of cm⁻¹, and can hide a weak instability. A mode can be low because its atoms are heavy, so these shares needn't show which atom is held most loosely.", "At 600 K its phonons are strongly damped. Heat then also shifts their frequencies, which is left out, and can change the value by a third or more.", "A separate calculation of its harmonic spectrum, by frozen waves, found no imaginary mode at its own wavevectors.", "The remaining notes are on the crystal's structure and ground state.", "Learned potentials relaxed some other structures of this formula and put them higher, and DFT didn't calculate them, so one may still be lower."]}, "run_times": {"this_property": ["Drawing of randomly displaced supercells: 2 s on 4 vCPUs (AMD EPYC).", "r²SCAN single point, 50 runs: from 15 s (128 atoms, 2 k-points) to 77 s (160 atoms, 4 k-points) on 16 vCPUs (AMD EPYC), summing to 26 min.", "r²SCAN DFPT permittivity and Born charges with their ground state (32 atoms, 20 k-points, further k-points of its own for the field's response): 43 s on 16 vCPUs (AMD EPYC).", "phono3py and FourPhonon, phonon Boltzmann transport with three-phonon scattering and randomly sampled four-phonon processes, after a fit of force constants to given forces (32 atoms, 165 three-phonon q-points): 8.7 min on 16 vCPUs (AMD EPYC).", "Together these used 9.5 vCPU-hours."]}}